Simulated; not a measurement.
{"fragment": "OH", "formula": "HO", "covered_by": "O*, 15 in the cell, or 13.0 a nm²", "face": "NiSi(111)", "about": "Part of a network of reactions for the thermal atomic layer deposition of NiSi on itself. The slab was cut from the crystal at rev-vdW-DF2's lattice (a = 5.156, b = 3.364, c = 5.600 Å), and is 8.2 Å thick, with its lowest 57% of atoms held and Ni and Si outermost. In rev-vdW-DF2 it had the lowest surface energy, by only 1 to 3%, of 39 endings of 9 low-index faces that aren't polar, each in its smallest cell, at chemical potentials midway between those of the film's equilibria with its two neighbouring solids. In rev-vdW-DF2's tests of this slab with Cl, CO and an adatom, a finer k-mesh than the energies' moved an energy of adsorption by up to 0.01 eV (0.8%), a wider cell (where the site was the same) by 0.009 eV (0.7%), and more held layers by 0.03 eV (2.3%), where the percentages are of those energies' mean size.", "method": "Plane-wave PAW DFT in our DFT code. rev-vdW-DF2 made the structures and vibrations, from starts that learned potentials proposed, and r²SCAN+rVV10, optB88-vdW and RPBE are single points on those structures. optB88-vdW is close kin to rev-vdW-DF2, so their agreement shows little. RPBE has no dispersion, so it binds large fragments too weakly, to the slab and to each other. A star marks what is adsorbed. Energies are electronic, with no zero-point energy unless they say so. PET-MAD ran with D3 dispersion. The slab is Ni42Si48, with its lowest 51 atoms held, in a cell of 1.16 nm² by 25 Å, with a dipole correction. Its k-mesh is 2×2 shifted for structures and 3×3 shifted for energies, which are extrapolated from a Gaussian smearing of 0.2 eV. Each energy had a search for lower electronic states. rev-vdW-DF2's also tested for a magnet, and the other methods have spin only where it found one. In a bond or a structure the slab's atoms are marked (s) and the layer's (l), and z is from the slab's highest atom under the layer alone. Atoms count as bonded within 1.22 times the sum of their covalent radii plus 0.1 Å, and hollows of different stacking aren't told apart. Wavenumbers are with the slab held still, so by the reduced mass the stretch of a bond to one of its atoms is too low, by up to about half where that atom is much the lighter. The layer is held still too, so the stretch of a heavy atom's bond to one of its light atoms can be several times too low. The layer's copies are spectators, and whatever the equation names is added to them. Every structure has that same count, which stay whole on the slab but are arranged anew, and its energy is taken against the layer alone, as its own search arranged it, which needn't be the lowest way. What is added can squeeze the spectators into the rest of a small cell, which can cost more than on a wide face at this coverage. Only a metal atom that is added, bare or in a complex, may bond to spectators, and not if one of its ligands is their like. Any other bond to one counts as another species, and so as another step. Whether such a layer would form, or last at a process's temperature, isn't tested here.", "the_layer_alone_in_rev-vdW-DF2": {"copies_by_their_bonds": {"O to 2 Si": 9, "O to 1 Ni and 2 Si": 3, "O to 2 Ni and 1 Si": 2, "O to 3 Si": 1}, "copies_under_a_slab_atom": 1, "it_rebuilds_the_face": "It moves atoms of the slab by up to about 1.6 Å."}, "known_errors": ["Against 9 binding energies of H, O and small molecules on Ru, Rh and Ir, derived from measurements, the mean absolute error was 0.33 eV (29% of the mean size) in rev-vdW-DF2, 0.49 (43%) in r²SCAN+rVV10, 0.33 (29%) in optB88-vdW and 0.29 (25%) in RPBE. In rev-vdW-DF2, all of them were too strong. RPBE's error is mostly that of NH₃ and two alkanes, which it binds too weakly or not at all. In rev-vdW-DF2, 7 differences between them of over 0.2 eV (0.61 on average) were 25% off, and 100% had the right sign. So rev-vdW-DF2 missed our pass mark (0.2 eV and 25%, with differences under 50% off and 85% right in sign). Trends between faces are barely tested. No measured case had a halogen, a precursor or a large ligand, or was on Mo or a compound.", "That check is of clean faces. Among spectators only two values were checked, water's binding among O on Ru and CO's barrier to burning among O on Rh (with 0.44 of a layer, against the measured 0.5), and the mean absolute error was 0.18 eV (20% of the mean size) in rev-vdW-DF2, 0.33 (37%) in r²SCAN+rVV10, 0.18 (21%) in optB88-vdW and 0.27 (30%) in RPBE. These are too few for a pass.", "A lower arrangement may exist. A fragment that is no step's reactant has seldom had such a start.", "Of 161 random states and tops on covered faces, a search twice as long from another seed found one lower by over 0.1 eV for 29 (18%), by 1.12 eV at most, and only a higher one for 25. It found one for 1 of the 2 that had none.", "In 14 random cases with no spin in the narrower cells, VASP's r²SCAN+rVV10 gave the saddles' heights over their two ends within 0.008 eV of this program's on average (1.0% of their mean size), and 0.04 eV at worst."], "search": "The learned potential PET-MAD relaxed 118 starts, and then 128 changes to the lowest. Some were set aside, as one of the slab's atoms left its site (19 starts); it bonded to a spectator (2 starts); two spectators came within bonding distance (1 start). Another learned potential relaxed the lowest again. DFT relaxed 3 of the proposed structures. The given state is from one that was taken from the path of a step.", "reaction": "H2O(g) → OH* + 0.5 H2(g)", "its_energy_eV": {"covered": {"rev-vdW-DF2": -1.32, "r²SCAN+rVV10": -1.58, "optB88-vdW": -1.37, "RPBE": -0.56, "range": "1.02 eV, 84% of their mean size (0.26 eV without RPBE)", "signs": "agree"}, "clean": {"rev-vdW-DF2": -1.39, "r²SCAN+rVV10": -1.57, "optB88-vdW": -1.45, "RPBE": -1.09}}, "rise_from_the_clean_face_eV": {"rev-vdW-DF2": 0.06, "r²SCAN+rVV10": -0.02, "optB88-vdW": 0.08, "RPBE": 0.52, "range": "0.54 eV, 318% of their mean size (0.10 eV without RPBE)", "signs": "too near zero to tell"}, "in_rev-vdW-DF2": {"bonded": "O to 2 Si", "bonded_on_the_clean_face": "O to 1 Si", "bonds_to_the_slab_Å": {"O1–Si(s)": [1.83, 1.84]}, "own_bonds_Å": {"O1–H2": 0.98}, "bader_charge_e": -0.85, "bader_charges_e": {"O1": -1.45, "H2": 0.6}, "work_function_eV": {"the_layer_alone": 5.85, "with_it": 5.66}, "wavenumbers_cm-1": "247 374 477 493 1062 3515", "to_the_nearest_spectators_Å": ["O1–O(l) 2.52", "O1–O(l) 2.52", "O1–O(l) 2.64"], "structure_Å": "O1 0.00 0.00 -0.68; H2 0.45 -0.09 0.19; Si(s) 0.33 1.64 -1.45; Si(s) -0.24 -1.64 -1.46; O(l) 1.88 1.68 -0.83; O(l) 0.51 -2.42 -0.18; O(l) -0.72 2.53 -0.54"}, "notes_on_the_results": {"doubts": ["OH*, with the layer, moves an atom of the slab by about 1.96 Å, so it doesn't simply lie on the face as that was cut.", "In rev-vdW-DF2 1 of 3 starts of OH* didn't stay as they were. The lowest of those moved an atom of the surface by 2.2 Å, 0.89 eV above the given state."]}, "run_times": ["a search for a fragment's layers with the learned potential PET-MAD (111 atoms): 2,216 s on 16 vCPUs (AMD EPYC).", "anneals by molecular dynamics, and relaxations with a learned potential, and not DFT (105 atoms): 117 s on one shared H100.", "relaxations with a learned potential, and not DFT, 2 runs (105 to 107 atoms): 1 to 2 s each on one shared H100.", "rev-vdW-DF2 relaxation of a slab in our DFT code, 6 runs (105 to 107 atoms): 101 to 185 s each on 16 vCPUs (AMD EPYC, Intel Xeon).", "rev-vdW-DF2 single point on a slab in our DFT code, with a search for lower electronic states, 6 runs (105 to 107 atoms): 29 to 595 s each on 16 vCPUs (AMD EPYC, Intel Xeon).", "a search for a fragment's poses with the learned potential PET-MAD (92 atoms): 193 s on 16 vCPUs (AMD EPYC).", "a search for a fragment's poses among spectators with the learned potential PET-MAD (107 atoms): 1,434 s on 16 vCPUs (AMD EPYC).", "r²SCAN+rVV10 single point on a slab in our DFT code, with a search for lower electronic states, 3 runs (105 to 107 atoms): 144 to 199 s each on 16 vCPUs (AMD EPYC, Intel Xeon).", "optB88-vdW single point on a slab in our DFT code, with a search for lower electronic states, 3 runs (105 to 107 atoms): 49 to 90 s each on 16 vCPUs (AMD EPYC).", "RPBE single point on a slab in our DFT code, with a search for lower electronic states, 3 runs (105 to 107 atoms): 37 to 62 s each on 16 vCPUs (AMD EPYC).", "rev-vdW-DF2 force constants of an adsorbate by finite differences in our DFT code (107 atoms): 408 s on 16 vCPUs (Intel Xeon)."]}